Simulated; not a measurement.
{"formula": "Pa2NiSi3", "space_group": "Pmm2", "property": "orbital make-up of the electronic states", "method": {"name": "r²SCAN, with Löwdin's projections of the states", "program": "our DFT code", "known_error": "In our tests on 61 crystals, our DFT code and VASP agreed within 0.05 eV on a centre and 1 point on a share nine times in ten, but another choice of orbitals often changes a share by 10 to 60% of itself, and typically moves a centre by 0.1 eV, or by 0.3 for an early metal's d and 0.7 for a metal's p."}, "notes": ["Our DFT code projects the states on free atoms' orbitals, made orthogonal by Löwdin's method, and our own script averages over energy, so counts and shares are approximate.", "A shell's centre is the mean energy of the middle 80% of its filled states, over all its element's atoms, and its marks are the means around their 10% and 90% points. Its count includes its share of the bonds, so a formally empty shell has one too.", "Energies are from the Fermi level, and states are counted down to −12 eV, or −17 for Pa 6d and Si 3p. A shell may have gaps between its marks, so its centre is a mean and needn't be a level. Weight in a distant band can pull a mark far out, and the centre too.", "In reality the 5f states of Pa are much changed by spin–orbit coupling and by correlation, which are left out, so their figures are only a rough guide.", "Densities of states are of both spins, and are converged to about 5%, except beside narrow peaks and in dips. Those at the Fermi level are averaged over about 0.1 eV, so beside a steep edge they take in its tail.", "The rest of the states lies in shells that aren't named, such as most elements' outer s, or in no orbital, as between the atoms. Most metals' empty p shells aren't projected on, so their neighbours' counts and shares take in part of that weight.", "The d shell of Pa is wide enough to take in part of the neighbours' states, so its weight in the filled states and at the Fermi level can be too high.", "The remaining notes are on the crystal's structure and ground state.", "Few compounds of Pa have been made, so a missing competing phase is likelier than usual.", "DFT can miss strong correlation in the 5f bands of protactinium, so the real states at the Fermi level may be quite different."], "structure": {"cell": {"a": 3.992, "b": 3.986, "c": 6.814}, "sites": [["Pa", "1a", 0, 0, 0], ["Pa", "1b", 0, 0.5, 0.4992], ["Ni", "1c", 0.5, 0, 0.6718], ["Si", "1c", 0.5, 0, 0.3453], ["Si", "1d", 0.5, 0.5, 0.1685], ["Si", "1d", 0.5, 0.5, 0.8249]], "relaxed_in": "r²SCAN", "starting_structure": "a calculated one from the Open Quantum Materials Database"}, "values": {"filled_shells": {"Pa 6d": {"electrons_per_atom": 3.3, "centre_eV": -3.05, "lower_mark_eV": -8.3, "upper_mark_eV": -0.6}, "Pa 5f": {"electrons_per_atom": 1.6, "centre_eV": -1.15, "lower_mark_eV": -4.0, "upper_mark_eV": -0.1}, "Ni 3d": {"electrons_per_atom": 8.8, "centre_eV": -2.64, "lower_mark_eV": -3.9, "upper_mark_eV": -1.4}, "Si 3p": {"electrons_per_atom": 2.6, "centre_eV": -3.7, "lower_mark_eV": -7.4, "upper_mark_eV": -1.3}}, "states_at_the_fermi_level_per_eV_per_atom": 1.05, "mean_states_per_eV_per_atom_in_ranges_from_the_fermi_level": {"−1.5 to 0 eV": 0.69, "−0.3 to 0 eV": 0.93, "0 to 0.3 eV": 1.22, "0 to 1.5 eV": 2.64}, "shares_at_the_fermi_level_percent": {"Pa 5f": 60, "Pa 6d": 20, "Si 3p": 8, "Ni 3d": 6, "the rest": 6}, "states_at_the_fermi_level_per_eV_per_atom_of_its_element": {"Pa 6d": 0.62, "Pa 5f": 1.89, "Ni 3d": 0.39, "Si 3p": 0.17}}, "ground_state": {"method": "r²SCAN", "program": "our DFT code", "energy_above_hull_meV_per_atom": 14, "magnetic_order": "none"}, "notes_on_the_results": {"notes": ["Within 1.5 eV of the Fermi level the density of states, per eV and atom and averaged over about 0.1 eV, is highest (5.23) at +1.10 eV. It stays above half of that from +0.63 to +1.28 eV. Within 1.5 eV of the Fermi level it is lowest (0.35) at −0.95 eV.", "The remaining notes are on the crystal's structure and ground state.", "The crystal lies 14 meV per atom above another structure of this formula, one built by analogy with a form of Th₂NiSi₃, in space group P-6m2."]}, "run_times": {"this_property": ["Our DFT code, r²SCAN single point with density of states (6 atoms, 405 k-points, 2,890-point k-mesh for the density of states): 35 s on 16 vCPUs (Intel Xeon)."]}}